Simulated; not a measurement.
{"formula": "Li2MgPuO4", "space_group": "I-4m2", "property": "electric field gradients and quadrupole couplings", "method": {"name": "r²SCAN+U (U = 1 eV on Pu)", "program": "dft", "known_error": "In our tests on 74 crystals, none a known magnet or with a U, 83 quadrupole couplings lay typically 10% from the measured ones, but small ones can be far off, and in four salts with nearly degenerate d orbitals Fe's Mössbauer splittings were mostly 1.6 to 3 times too large."}, "notes": ["The gradients are for atoms at rest. Vzz is the tensor's principal value of largest size. A coupling is the size of eQVzz/h, for the isotope's tabulated quadrupole moment Q (Stone, IAEA, INDC(NDS)-0833, 2021). A site's number counts its element's sites in the structure's order.", "Spin–orbit coupling is left out, which can move the gradients at and beside Pu. In our tests it moved some heavy elements' by next to nothing, and Bi's in Bi₂Se₃ by over half.", "The gradients are those of the magnetic state, whose order, uneven filling of the orbitals or slight distortion can give a site a gradient or an asymmetry that the structure's symmetry forbids. Where it makes a site's atoms differ, the largest is given. An NQR line leaves out the hyperfine field of that order, which would split it.", "The remaining notes are on the crystal's structure and ground state.", "With spin–orbit coupling a gap in r²SCAN+U is usually too narrow, so it needn't be nearer the real one than the gap without.", "r²SCAN+U can choose the wrong magnetic order, or give one to a crystal that really has none."], "caution": "The crystal's structure or ground state is in some doubt; see the notes after the results.", "structure": {"cell": {"a": 4.433, "c": 8.948}, "sites": [["Li", "2a", 0, 0, 0], ["Li", "2c", 0, 0.5, 0.25], ["Mg", "2b", 0, 0, 0.5], ["Pu", "2d", 0, 0.5, 0.75], ["O", "4e", 0, 0, 0.2674], ["O", "4f", 0, 0.5, 0.5059]], "relaxed_in": "r²SCAN+U (U = 1 eV on Pu)", "starting_structure": "a calculated one from the Alexandria database"}, "values": {"sites": {"Li1": {"Vzz_1e21_V_per_m2": 0.179, "asymmetry": 0.09, "isotope": "7Li", "quadrupole_coupling_size_MHz": 0.173, "highest_NQR_line_MHz": 0.086}, "Li2": {"Vzz_1e21_V_per_m2": -0.058, "asymmetry": 0.41, "isotope": "7Li", "quadrupole_coupling_size_MHz": 0.056, "highest_NQR_line_MHz": 0.029}, "Mg": {"Vzz_1e21_V_per_m2": -1.18, "asymmetry": 0.08, "Vzz_axis": "along c (towards a neighbouring O)", "isotope": "25Mg", "quadrupole_coupling_size_MHz": 5.69, "highest_NQR_line_MHz": 1.7}, "Pu": {"Vzz_1e21_V_per_m2": null}, "O1": {"Vzz_1e21_V_per_m2": -0.99, "asymmetry": 0.6, "isotope": "17O", "quadrupole_coupling_size_MHz": 0.611, "highest_NQR_line_MHz": 0.173}, "O2": {"Vzz_1e21_V_per_m2": 1.58, "asymmetry": 0.22, "isotope": "17O", "quadrupole_coupling_size_MHz": 0.978, "highest_NQR_line_MHz": 0.291}}}, "ground_state": {"method": "r²SCAN+U", "program": "dft", "energy_above_hull_meV_per_atom": 97, "magnetic_order": "antiferromagnetic"}, "notes_on_the_results": {"notes": ["In 10²¹ V/m², Vzz comes out as −14.2 (asymmetry 0.02) at Pu. That isn't given as a value, since the f shell may be partly filled, and this calculation can't be relied on for which of its orbitals are filled.", "The remaining notes are on the crystal's structure and ground state.", "The ground state's moments on plutonium are the spins alone, without the orbital moments that spin–orbit coupling brings. The real moments on plutonium, and their order, may be quite different, or they may vanish.", "An order of the f orbitals strains the crystal by up to 0.6% and shifts atoms by up to 0.02 Å, which is averaged out in the structure that is given.", "The electrons with a U may settle in several states, and this is the lowest that a search found in this cell."]}, "run_times": {"this_property": ["r²SCAN+U single point with electric field gradients (16 atoms, 216 k-points, spin-polarised): 24 s on 16 vCPUs (AMD EPYC)."]}}